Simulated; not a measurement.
{"formula": "V6Ru5Pt", "space_group": "Immm", "property": "electric field gradients and quadrupole couplings", "method": {"name": "r²SCAN", "program": "our DFT code", "known_error": "In our tests on 74 crystals, none a known magnet or with a U, 83 quadrupole couplings lay typically 10% from the measured ones, but small ones can be far off, and in four salts with nearly degenerate d orbitals Fe's Mössbauer splittings were mostly 1.6 to 3 times too large."}, "notes": ["The gradients are for atoms at rest. Vzz is the tensor's principal value of largest size. A coupling is the size of eQVzz/h, for the isotope's tabulated quadrupole moment Q (Stone, IAEA, INDC(NDS)-0833, 2021). A site's number counts its element's sites in the structure's order. The gradients are calculated with harder PAW data than usual, which can change the gradients at elements other than Pt by about a tenth.", "Spin–orbit coupling is left out, which can move the gradients at and beside Pt. In our tests it moved some heavy elements' by next to nothing, and Bi's in Bi₂Se₃ by over half.", "The gradient at Pt is what is left of large parts that cancel. In our repeats of gradients over 0.3 × 10²¹ V/m² that passed our other checks, our DFT code's and VASP's sizes differed by over a quarter at 3 of 36 sites of Pd and 12 of 55 of Pt.", "The gradients are those of the magnetic state, whose order, uneven filling of the orbitals or slight distortion can give a site a gradient or an asymmetry that the structure's symmetry forbids. Where it makes a site's atoms differ, the largest is given. An NQR line leaves out the hyperfine field of that order, which would split it."], "caution": "The crystal's structure or ground state is in some doubt; see the notes after the results.", "structure": {"cell": {"a": 4.062, "b": 6.595, "c": 12.192}, "sites": [["V", "4g", 0, 0.2362, 0], ["V", "8l", 0, 0.257, 0.3312], ["Ru", "2b", 0, 0.5, 0.5], ["Ru", "4i", 0, 0, 0.1724], ["Ru", "4j", 0.5, 0, 0.3415], ["Pt", "2c", 0.5, 0.5, 0]], "relaxed_in": "r²SCAN", "starting_structure": "a calculated one from the Alexandria database"}, "values": {"sites": {"V1": {"Vzz_1e21_V_per_m2": null}, "V2": {"Vzz_1e21_V_per_m2": 1.06, "asymmetry": 0.24, "isotope": "51V", "quadrupole_coupling_size_MHz": 1.33, "highest_NQR_line_MHz": 0.284}, "Ru1": {"Vzz_1e21_V_per_m2": 3.52, "asymmetry": 0.43, "isotope": "101Ru", "quadrupole_coupling_size_MHz": 39.1, "highest_NQR_line_MHz": 11.4}, "Ru2": {"Vzz_1e21_V_per_m2": 5.67, "asymmetry": 0.11, "isotope": "101Ru", "quadrupole_coupling_size_MHz": 63.1, "highest_NQR_line_MHz": 18.9}, "Ru3": {"Vzz_1e21_V_per_m2": 6.55, "asymmetry": 0.16, "isotope": "101Ru", "quadrupole_coupling_size_MHz": 72.9, "highest_NQR_line_MHz": 21.8}}}, "ground_state": {"method": "r²SCAN", "program": "our DFT code", "energy_above_hull_meV_per_atom": 93, "magnetic_order": "antiferromagnetic", "kind_of_order_is_decided_in_this_method": false}, "notes_on_the_results": {"notes": ["In 10²¹ V/m², Vzz comes out as −0.09 (asymmetry 0.54) at V1. That isn't given as a value, since it changes much with the k-points.", "By Löwdin's projections, Pt's d orbitals hold 8.86 electrons, and dxy + dx²−y² − (dxz + dyz)/2 − dz² is −0.06, with z along the axis of Vzz. These counts move charge from anions to cations, so they compare only between sites with like neighbours, and to about 0.03 electron. A positive imbalance makes Vzz more positive, but uneven p orbitals, which aren't counted, often outweigh it.", "At V2, Ru1, Ru2 and Ru3, a coarser mesh of k-points may change the gradient by up to a quarter, or by 0.04 × 10²¹ V/m² where it is small.", "The remaining notes are on the crystal's structure and ground state.", "The magnetic order is undecided, since a last start reached a state below the one that is given, and no other orders were tried there. DFT often gives a metal weak moments that the real one lacks, so this one's may not be real.", "Relaxed from the opposed order's symmetrised structure and larger moments, the crystal reaches a state with parallel spins that lies 18.9 meV per V below the state that is given."]}, "run_times": {"this_property": ["Our DFT code, r²SCAN single point with electric field gradients, 2 runs (24 atoms, spin-polarised, 800 eV cutoff): 7.7 min (576 k-points) and 7.8 min (270 k-points) on 16 vCPUs.", "Our DFT code, r²SCAN single point (24 atoms, 270 k-points, spin-polarised): 2.2 min on 16 vCPUs (Intel Xeon).", "Together these used 4.7 vCPU-hours."]}}